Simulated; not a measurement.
{"formula": "CoRh3Pt2", "space_group": "C2/m", "property": "Bader charges", "method": {"name": "r²SCAN, with Bader's analysis of the density", "program": "our DFT code", "known_error": "In our tests on over 100 crystals, our DFT code's and VASP's mean charges of an element differed by 0.01 e in the median, and by about 0.3 e at most, in perchlorates, where our DFT code's match a calculation with all the electrons."}, "notes": ["Sites are numbered by element in the order of the structure's list, and are given only where an element's atoms differ by 0.05 e or more.", "A Bader charge is not an oxidation state: in a salt it's usually smaller, and in an alloy it also counts how the atoms share the space.", "Our own script averages the atoms' charges, and gives any maximum of the density on a bond between two like atoms of a non-metal or metalloid to those atoms.", "Electrons between the atoms, as in an electride, count as an atom's unless the density has a maximum there.", "The values leave out spin–orbit coupling.", "The remaining notes are on the crystal's structure and ground state.", "r²SCAN puts the magnetic metals Cr, Fe and Co too low in energy beside many of their compounds, so one that has been made can seem unstable, most of all where that element is among its competing phases.", "r²SCAN can give a metal moments that are too large, or that the real one lacks, and can choose the wrong order."], "caution": "The crystal's structure or ground state is in some doubt; see the notes after the results.", "structure": {"cell": {"a": 13.378, "b": 2.697, "c": 4.688, "beta": 96.85}, "sites": [["Co", "2a", 0, 0, 0], ["Rh", "2d", 0, 0.5, 0.5], ["Rh", "4i", 0.1627, 0, 0.3875], ["Pt", "4i", 0.3392, 0, 0.1125]], "relaxed_in": "r²SCAN", "starting_structure": "a calculated one from the Alexandria database"}, "values": {"mean_charges_e": {"Co": 0.6, "Rh": 0.02, "Pt": -0.33}, "charges_of_unlike_sites_e": {"Rh1": -0.04, "Rh2": 0.05}, "mean_basin_volumes_Å3": {"Co": 10.1, "Rh": 14.0, "Pt": 16.0}}, "ground_state": {"method": "r²SCAN", "program": "our DFT code", "energy_above_hull_meV_per_atom": 59, "magnetic_order": "antiferromagnetic", "kind_of_order_is_decided_in_this_method": false}, "notes_on_the_results": {"notes": ["The remaining notes are on the crystal's structure and ground state.", "The magnetic order is undecided, since the lowest states are too close to rank with confidence."]}, "run_times": {"this_property": ["Our DFT code, r²SCAN single point with Bader charges (24 atoms, 280 k-points, spin-polarised): 1.9 min on 16 vCPUs (AMD EPYC)."]}}